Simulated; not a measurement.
{"formula": "Ga5P3Se3", "space_group": "Pmm2", "property": "point defect", "of": {"defect": "P on Ga's site", "site": ["Ga", "1a", 0, 0, 0]}, "method": {"name": "r²SCAN supercell at one k-point, searched from several starting structures in PBEsol, corrected for its size, and set against HSE06's band edges", "program": "VASP 6.6.1, with our DFT code for the band edges and the permittivity, and pydefect 0.10.1 for the correction"}, "caution": "Some of these results are doubtful; see the notes after them.", "structure": {"cell": {"a": 3.86, "b": 11.578, "c": 5.509}, "sites": [["Ga", "1a", 0, 0, 0], ["Ga", "2g", 0, 0.3365, 0.0084], ["Ga", "2h", 0.5, 0.1632, 0.4969], ["P", "1c", 0.5, 0, 0.7516], ["P", "2g", 0, 0.1667, 0.2493], ["Se", "1b", 0, 0.5, 0.2591], ["Se", "2h", 0.5, 0.3412, 0.7306]], "relaxed_in": "r²SCAN", "starting_structure": "a calculated one, made by putting other elements into a structure from the Materials Project or the Crystallography Open Database and relaxing it with the learned potential PET-OMat"}, "values": {"host_band_gap_eV": 1.59, "stable_charges": [1, 0, -1, -2], "further_charges_may_be_stable": true, "transition_levels": [{"charges": "+1/0", "above_valence_band_eV": null, "below_conduction_band_eV": null}, {"charges": "0/-1", "above_valence_band_eV": 1.15, "below_conduction_band_eV": 0.44}, {"charges": "-1/-2", "above_valence_band_eV": 1.58, "below_conduction_band_eV": 0.01}], "formation_energy_with_fermi_level_at_valence_band_top_eV": {"+1": null, "0": 2.08, "-1": 3.23, "-2": 4.81}, "formation_energy_with_fermi_level_in_mid_gap_eV": 2.08, "growth_for_these_energies": {"favours_the_defect": "most", "chemical_potentials_from_elements_at_0_K_eV": {"P": 0.0, "Ga": -1.05}, "in_equilibrium_with": ["the phases into which the crystal would decompose, in its place", "elemental P", "solid GaP from the Materials Project"]}, "opposite_growth": {"chemical_potentials_from_elements_at_0_K_eV": {"P": -0.39, "Ga": -0.66}, "in_equilibrium_with": ["the phases into which the crystal would decompose, in its place", "solid GaP from the Materials Project", "solid Ga₂Se₃ from the Materials Project", "solid Ga₇Se₁₀ (structure by analogy)"], "adds_to_formation_energy_eV": 0.78}, "unpaired_electrons": {"+1": 1, "0": 0, "-1": 1, "-2": 0}, "capture_of_a_carrier": {"charge_before": -1, "captures": "hole", "zero_phonon_line_eV": 1.15, "relaxation_energy_eV": 0.36, "mean_phonon_energy_meV": 26, "huang_rhys_factor": 13.6, "classical_barrier_to_nonradiative_capture_eV": 0.43, "emission_peak_if_radiative_eV": 0.79, "emission_width_at_300_K_eV": 0.33}}, "ground_state": {"method": "r²SCAN", "program": "our DFT code", "energy_above_hull_meV_per_atom": 6, "magnetic_order": "none"}, "notes_on_the_results": {"notes": ["Charges from +2 to −2 were calculated, in a supercell of 55 atoms whose images lie 9.5 Å apart. There, at one mean-value k-point, away from Γ, VASP relaxed 20 defect structures with PBEsol, and then, with r²SCAN, the best at each charge that the defect held. A relaxation stops, often at its first step in the second functional, once it is predicted to gain under 4 meV more in the first or 8 meV in the second, and that gain is counted. One that runs out of steps may have up to 50 meV left. The size correction (after Kumagai and Oba) uses a static permittivity of 10.4 to 11.9 by axis. Of three sites it is on the one that is lowest at a charge of +2, by 0.07 and 0.20 eV in PBEsol. Its other charges were started only there, and on another site its levels may differ.", "Aligned by the mean electrostatic potential, HSE06's valence-band top lies 0.30 eV below r²SCAN's, and its conduction-band bottom 0.23 eV above r²SCAN's, whose gap is 1.06 eV with the supercell's settings. Unless it is said below, a deep level stays put while those edges move, so its depth changes by that edge's shift.", "It isn't clear whether one of its orbitals shifts with a band edge from r²SCAN to HSE06, which leaves its donor level (between 1.16 and 1.46 eV below the conduction-band bottom) unsettled.", "At a charge of +1, with one unpaired electron and 79% of the atoms' spin on five P, it has 4 P at 2.35 Å, where Ga had 4 P at 2.37 Å. At a charge of 0, it has 3 P at 2.23 Å, where Ga had 4 P at 2.37 Å (of which 1 P is now 3.46 Å away), and lies 1.2 Å off the site. At a charge of −1, with one unpaired electron and 57% of the atoms' spin on two P, it has 3 P at 2.25 to 2.39 Å, where Ga had 4 P at 2.37 Å (of which 1 P is now 3.23 Å away), and lies 1.0 Å off the site. At a charge of −2, it has 3 P at 2.23 to 2.50 Å, where Ga had 4 P at 2.37 Å (of which 1 P is now 3.10 Å away), and lies 0.8 Å off the site.", "These energies put the crystal 6 meV per atom above its competing phases of other formulas, which is within the functional's error, so it is taken as level with them, which narrows the chemical potentials' range or fixes them.", "At a charge of −1 the defect can capture a hole from the valence-band top, which frees 1.15 eV. The atoms then move, by 3.1 amu^½ Å in mass-weighted distance, and give 0.36 eV to phonons, so the emission peaks at 0.79 eV. Of that relaxation, 0.05 eV is the correction for the cell's size, mostly for the ions' polarisation beyond it. The motion and its forces are only those within the cell. By the forces that set off that motion, the phonons' mean energy is 26 meV, and so the Huang–Rhys factor is 14. That makes the band 0.23 eV wide at half its height in the cold, and 0.33 eV at 300 K. The two states' parabolas cross 0.43 eV up, which is the classical barrier to capture without light. Any error in HSE06's gap passes into these energies. Stiff modes rule the phonons' mean energy, so the Huang–Rhys factor is a lower bound. In our tests in GaN, this method's emission peaks were 0.15 to 0.9 eV too low.", "That near the conduction-band bottom, and at so high a charge, (−1/−2) may not lie in the gap at all, given the error of the correction for the cell's size.", "These numbers aren't settled, and are only for information. With the Fermi level at the valence-band top, the formation energy came out at 1.99 eV at a charge of +2 and 1.65 eV at +1. Counted from the valence-band top, the runs put the level (+1/0) at 0.43 eV.", "The level (−1/−2) lies inside r²SCAN's own conduction band, and would leave the gap if it moved with that edge to HSE06's. Only the nearest neighbours are listed, so longer bonds may be left out.", "The remaining notes are on the crystal's structure and ground state.", "At its size, the gap in r²SCAN is typically 20 to 40% too narrow, by our tests, and can be under half the real one."], "on_the_method": {"known_error": "This sort of defect wasn't checked systematically, but donors' levels deeper than 0.1 eV were 0.4 eV from measured ones on average, and anion vacancies' 0.6 eV; formation energies were 0.5 eV off for Schottky and Frenkel pairs, nearly all in halides, and a like calculation of neutral oxygen vacancies was 0.8 eV off."}}, "run_times": {"this_property": ["Our DFT code, r²SCAN single point (11 atoms, 32 k-points): 10 s on 4 vCPUs (AMD EPYC).", "Our DFT code, HSE06 single point with band energies (11 atoms, 64 k-points, bands at 4 k-points): 1.8 min on 16 vCPUs (AMD EPYC).", "Our DFT code, r²SCAN single point with band energies (11 atoms, 72 k-points, bands at 4 k-points): 13 s on 4 vCPUs (AMD EPYC).", "Our DFT code, r²SCAN DFPT Γ-point phonons, permittivity and Born charges with their ground state (11 atoms, 100 k-points, 384-point k-mesh for the density and further k-points of its own for the field's response): 87 s on 16 vCPUs (AMD EPYC).", "pydefect, finite-size charge corrections, 21 runs: 2 to 3 s each on 4 vCPUs (AMD EPYC), summing to 44 s.", "Its runs, timed or not, include those on the perfect crystal, and any on an element, but not those behind its hull of competing phases."]}}